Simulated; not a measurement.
{"formula": "Zr3Mn2Ni", "space_group": "P4/mmm", "property": "electric field gradients and quadrupole couplings", "method": {"name": "r²SCAN", "program": "our DFT code", "known_error": "In our tests on 74 crystals, none a known magnet or with a U, 83 quadrupole couplings lay typically 10% from the measured ones, but small ones can be far off, and in four salts with nearly degenerate d orbitals Fe's Mössbauer splittings were mostly 1.6 to 3 times too large."}, "notes": ["The gradients are for atoms at rest. Vzz is the tensor's principal value of largest size. A coupling is the size of eQVzz/h, for the isotope's tabulated quadrupole moment Q (Stone, IAEA, INDC(NDS)-0833, 2021). A site's number counts its element's sites in the structure's order.", "The gradient at Ni is less sure than the known error says. In our repeats of gradients over 0.3 × 10²¹ V/m² that passed our other checks, our DFT code's and VASP's sizes differed by over a quarter at 17 of 48 sites of Ni and 12 of 44 of Ir, against 4% of all others.", "The gradients are those of the magnetic state, whose order, uneven filling of the orbitals or slight distortion can give a site a gradient or an asymmetry that the structure's symmetry forbids. Where it makes a site's atoms differ, the largest is given. An NQR line leaves out the hyperfine field of that order, which would split it.", "The remaining notes are on the crystal's structure and ground state.", "r²SCAN can give a metal moments that are too large, or that the real one lacks, and can choose the wrong order.", "r²SCAN's large moments on Mn made several metals' volumes over 5% too large in our tests."], "caution": "Some of these results are doubtful; see the notes after them.", "values": {"sites": {"Zr1": {"Vzz_1e21_V_per_m2": -1.9, "asymmetry": 0.0, "isotope": "91Zr", "quadrupole_coupling_size_MHz": 8.1, "highest_NQR_line_MHz": 2.43}, "Zr2": {"Vzz_1e21_V_per_m2": -1.83, "asymmetry": 0.0, "isotope": "91Zr", "quadrupole_coupling_size_MHz": 7.79, "highest_NQR_line_MHz": 2.34}, "Mn": {"Vzz_1e21_V_per_m2": -1.5, "asymmetry": 0.0, "Vzz_axis": "along c", "isotope": "55Mn", "quadrupole_coupling_size_MHz": 12.0, "highest_NQR_line_MHz": 3.6}, "Ni": {"Vzz_1e21_V_per_m2": -2.27, "asymmetry": 0.0, "isotope": "61Ni", "quadrupole_coupling_size_MHz": 8.88, "highest_NQR_line_MHz": 4.44}}}, "structure": {"cell": {"a": 3.086, "c": 11.335}, "sites": [["Zr", "1a", 0, 0, 0], ["Zr", "2g", 0, 0, 0.3499], ["Mn", "2h", 0.5, 0.5, 0.1768], ["Ni", "1d", 0.5, 0.5, 0.5]], "relaxed_in": "r²SCAN", "starting_structure": "a guess, made by putting other elements into a known structure and scaling its cell"}, "ground_state": {"method": "r²SCAN", "program": "our DFT code", "energy_above_hull_meV_per_atom": 109, "magnetic_order": "antiferromagnetic", "kind_of_order_is_decided_in_this_method": false}, "notes_on_the_results": {"notes": ["By Löwdin's projections, Mn's d orbitals hold 5.60 electrons, and dxy + dx²−y² − (dxz + dyz)/2 − dz² is −0.08, with z along the axis of Vzz. These counts move charge from anions to cations, so they compare only between sites with like neighbours, and to about 0.03 electron. A positive imbalance makes Vzz more positive, but uneven p orbitals, which aren't counted, often outweigh it.", "At Zr1, Zr2 and Ni, a coarser mesh of k-points may change the gradient by up to a quarter, or by 0.04 × 10²¹ V/m² where it is small.", "The remaining notes are on the crystal's structure and ground state.", "The crystal's relaxation moved far from the starting structure.", "The magnetic order is undecided, since the lowest states are too close to rank with confidence."]}, "run_times": {"this_property": ["Our DFT code, r²SCAN single point with electric field gradients, 2 runs (12 atoms, spin-polarised): 31 s (484 k-points) and 38 s (900 k-points) on 16 vCPUs (AMD EPYC).", "Our DFT code, r²SCAN single point (12 atoms, 484 k-points, spin-polarised): 32 s on 16 vCPUs (AMD EPYC).", "Together these used 27 vCPU-minutes."]}}